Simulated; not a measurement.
{"material": "amorphous SiO₂/largely crystalline HfO₂ with an oxide layer of 75% Al and 25% Hg", "family": "dipole layers between amorphous silica and largely crystalline hafnia", "design": {"dopant": "Al", "codopant": "Hg", "share": 25}, "added_cations_1e14_per_cm2": {"Al": 5.44, "Hg": 1.81}, "method": "Learned potentials made this structure. NEP89 quenched the two films, and PET-MAD relaxed them, and then, with every mass set to 25 u, melted the middle of the stack at 5000 K, held it at 3200 K for 4.5 ps, cooled it to 1400 K in 9 ps and then to 100 K, and relaxed it. r²SCAN at 500 eV (PAW, Γ point, dipole correction) then relaxed it for up to 12 steps, towards 0.12 eV/Å. Atoms tagged 0 stayed where the potentials put them, and those tagged 2 moved as one body. The undoped stacks' and crystalline oxides' values were calculated beforehand in the DFT code, with the same PAW files. A threshold shift is the vacuum step of a blank, which is the same stack with a layer of HfO₂, less this stack's.", "check_against_measurements": "This method missed its check: for six elements, differences between mean shifts were 0.32 V off, where 0.25 was allowed and predicting no change gives 0.44. That supports a large change's direction, and not its size. The other quantities are unchecked. Measured with Al alone, in other stacks: +40 mV for each 10¹⁴/cm² (Suarez-Segovia et al., IEEE Electron Device Letters), and +0.12 V for 0.56 nm of its oxide (Zheng et al., IEEE Transactions on Electron Devices, 2022). No measured shift was compared for Hg.", "limits": "There is no silicon channel, gate metal or fixed charge, and the layer was put at the interface by hand. The potentials have no explicit long-range electrostatics. PET-MAD's energies favour large dipoles more than r²SCAN's do, so it probably exaggerates differences between layers. The slab's free faces can set its gap. The melt's height is fixed by an assumed volume for each oxide, which the added thickness mostly repeats.", "note": "This is one small glass. Its step scatters from glass to glass by 0.6 to 1.2 V, depending on the layer, so only the mean of many is a prediction. A state's shares are as the DFT code divides it among the atoms, and another division would give other shares.", "zero_of_the_shifts": "The blank only adds HfO₂ to HfO₂, which should shift nothing, yet its vacuum step lies 0.26 ± 0.05 V from that of the stack with no layer, for an unknown cause. So the zero of these shifts is unsure by about that much, and those from the blank were mostly more negative than the measured ones.", "threshold_shift_of_all_cells_V": {"mean": -0.363, "standard_error": 0.088, "cells": 101, "mean_from_the_stack_with_no_layer": -0.082}, "left_out_of_the_mean_because": "the gap was under 0.2 eV", "r2SCAN": {"vacuum_step_hafnia_less_silica_eV": -1.653, "slab_gap_eV": 0.032, "highest_filled_state_shares": {"O": 0.94, "Si": 0.01, "Hf": 0.03, "Al": 0.02, "Hg": 0.0}, "lowest_empty_state_shares": {"O": 0.88, "Si": 0.0, "Hf": 0.03, "Al": 0.01, "Hg": 0.07}, "threshold_shift_V": 0.685, "largest_force_left_eV_per_angstrom": 0.362, "dopants": {"Al": {"effective_coordination_number": 4.14, "oxygen_bond_angstrom": 1.779, "share_of_its_oxygens_on_Si": 0.29, "share_of_its_oxygens_on_Hf": 0.62}, "Hg": {"effective_coordination_number": 1.74, "oxygen_bond_angstrom": 2.252, "share_of_its_oxygens_on_Si": 0.25, "share_of_its_oxygens_on_Hf": 0.5}}, "Si_O_Si_bridges": 45, "oxygens_on_one_Si": 6, "O_O_bonds": 0}, "structure_from_the_learned_potentials": {"cell_angstrom": [10.5, 10.5, 29.0], "elements": "O O O Si O O Si O O Si Si Si O O Si Si O Si O Si O Si Si Si O O Si O Si O O O Si Si O O Si O O Si O O Si O O O O O O O O O O Si O Si Si O O Si O O O O O O O O Si O O O O Hf Hf O O O O O O O O Hf Hf O O Hf O O O Hf O O O O Hf Hf O O O O Hf O Hf O O O Hf O Hf Hf O O O O O Hf Hf Hf O O O Hf Hf O O Hf O Hf O O O Hf O Hf O O O O Hf O Hf O O O O O Al O Al Hg O Al O O Al Hg O O Al O Al", "tags": "0110111100111100010000100000110111010111101111010000110011100111100010102121122122212112121111111122221112222122121112211221221112222211211222111111111111111111111", "positions_angstrom": [[9.99, 1.163, 5.546], [6.845, 1.305, 10.934], [2.674, 6.598, 13.382], [6.334, 0.602, 7.336], [10.185, 8.249, 9.501], [7.442, 7.292, 15.1], [8.399, 6.114, 11.704], [0.411, 9.514, 11.549], [8.33, 4.993, 8.039], [7.31, 4.896, 9.303], [0.094, 1.824, 9.49], [4.225, 8.602, 10.088], [8.227, 9.501, 10.803], [0.379, 2.991, 10.565], [10.016, 8.405, 7.927], [2.273, 7.023, 7.156], [2.165, 5.665, 6.258], [6.567, 6.358, 14.192], [5.89, 4.426, 8.622], [10.462, 2.546, 6.335], [2.137, 4.033, 8.328], [7.879, 7.685, 6.113], [4.5, 3.69, 11.47], [8.198, 4.75, 6.422], [9.816, 9.944, 7.426], [5.176, 10.099, 6.784], [4.969, 8.501, 7.006], [7.59, 0.715, 6.318], [7.399, 2.776, 11.38], [7.448, 6.131, 10.333], [8.616, 7.689, 7.55], [4.089, 2.122, 11.591], [0.474, 4.333, 11.487], [9.63, 8.71, 10.951], [2.608, 6.528, 8.681], [7.905, 3.555, 10.044], [9.007, 10.452, 6.101], [3.064, 3.82, 14.918], [3.839, 4.345, 10.132], [7.794, 0.356, 10.054], [2.674, 0.082, 12.046], [3.49, 7.952, 6.562], [4.082, 6.526, 12.568], [9.234, 7.488, 11.898], [9.184, 1.117, 9.796], [4.996, 0.414, 13.446], [8.546, 9.016, 5.349], [9.516, 4.992, 11.534], [6.987, 0.029, 8.701], [0.841, 7.789, 7.206], [8.214, 6.169, 5.579], [1.482, 3.083, 5.975], [4.193, 7.291, 11.101], [4.274, 0.522, 12.024], [6.249, 7.796, 6.268], [5.566, 3.624, 7.224], [2.547, 5.092, 9.485], [5.294, 7.113, 13.46], [1.278, 0.733, 9.74], [2.477, 4.132, 6.743], [10.492, 2.224, 7.918], [8.444, 2.508, 12.547], [4.86, 9.92, 10.88], [2.651, 9.055, 9.897], [6.092, 3.673, 11.712], [5.664, 2.043, 7.536], [4.088, 3.887, 6.595], [4.992, 8.235, 8.595], [1.754, 10.095, 10.797], [6.736, 4.058, 6.175], [1.437, 5.33, 10.614], [9.41, 3.754, 5.992], [3.507, 0.461, 21.637], [8.928, 0.464, 19.492], [2.094, 5.718, 22.122], [10.076, 2.269, 19.744], [2.31, 9.266, 20.0], [8.715, 2.219, 23.601], [8.717, 9.215, 23.603], [2.292, 5.694, 20.09], [0.979, 0.468, 21.836], [6.23, 3.97, 21.837], [0.657, 9.219, 23.648], [4.796, 3.709, 15.694], [10.011, 0.468, 23.229], [9.368, 5.873, 16.514], [4.106, 4.872, 12.522], [2.095, 9.218, 22.122], [4.82, 3.76, 17.666], [8.716, 5.72, 23.604], [7.786, 0.496, 17.688], [8.879, 4.043, 19.514], [7.519, 2.152, 19.927], [7.659, 7.732, 17.865], [7.71, 5.723, 20.064], [5.272, 0.568, 18.258], [3.531, 7.304, 19.52], [6.186, 2.325, 18.256], [8.758, 7.462, 21.644], [3.465, 9.216, 23.595], [8.759, 0.463, 21.646], [0.656, 2.219, 23.65], [1.019, 9.236, 18.398], [4.734, 8.889, 19.134], [0.76, 5.752, 17.581], [6.231, 0.47, 21.836], [3.506, 3.965, 21.639], [0.978, 3.968, 21.834], [4.758, 7.468, 23.224], [10.102, 5.645, 19.365], [7.347, 9.219, 22.129], [2.093, 2.219, 22.121], [7.547, 9.334, 19.933], [5.904, 2.218, 23.65], [4.724, 5.798, 19.31], [5.579, 1.918, 15.917], [10.346, 0.471, 17.898], [4.758, 0.467, 23.222], [10.011, 3.967, 23.228], [1.035, 2.236, 18.356], [2.282, 2.166, 19.98], [0.98, 7.467, 21.836], [6.232, 7.47, 21.838], [3.64, 4.133, 19.432], [4.758, 3.968, 23.223], [5.905, 5.718, 23.651], [10.21, 3.715, 17.563], [6.324, 9.326, 17.959], [10.001, 1.298, 15.176], [7.345, 2.219, 22.128], [3.464, 2.216, 23.592], [3.465, 5.719, 23.593], [0.658, 5.717, 23.648], [10.011, 7.467, 23.228], [2.334, 0.51, 18.01], [8.881, 7.409, 19.48], [3.508, 7.464, 21.637], [4.782, 2.395, 19.757], [10.091, 9.24, 19.817], [8.756, 3.966, 21.646], [7.346, 5.719, 22.13], [5.905, 9.22, 23.65], [3.707, 0.494, 19.49], [10.302, 7.651, 17.907], [5.817, 9.557, 16.104], [7.479, 5.809, 12.957], [1.448, 5.871, 15.63], [1.065, 4.199, 12.96], [2.053, 5.017, 14.15], [2.112, 4.04, 18.062], [5.906, 0.408, 14.982], [0.958, 10.308, 14.867], [9.317, 9.093, 15.968], [8.64, 7.516, 16.341], [2.245, 7.454, 17.954], [7.647, 0.685, 14.779], [8.791, 4.214, 16.551], [1.889, 7.974, 15.098], [5.931, 5.123, 15.017], [7.659, 3.81, 17.888], [8.64, 2.081, 14.219], [8.318, 3.457, 15.146], [8.8, 0.223, 16.126]]}, "structure_after_r2SCAN": {"cell_angstrom": [10.5, 10.5, 29.0], "elements": "O O O Si O O Si O O Si Si Si O O Si Si O Si O Si O Si Si Si O O Si O Si O O O Si Si O O Si O O Si O O Si O O O O O O O O O O Si O Si Si O O Si O O O O O O O O Si O O O O Hf Hf O O O O O O O O Hf Hf O O Hf O O O Hf O O O O Hf Hf O O O O Hf O Hf O O O Hf O Hf Hf O O O O O Hf Hf Hf O O O Hf Hf O O Hf O Hf O O O Hf O Hf O O O O Hf O Hf O O O O O Al O Al Hg O Al O O Al Hg O O Al O Al", "tags": "0110111100111100010000100000110111010111101111010000110011100111100010102121122122212112121111111122221112222122121112211221221112222211211222111111111111111111111", "positions_angstrom": [[9.99, 1.163, 5.546], [6.778, 1.3, 10.891], [2.477, 6.712, 13.162], [6.334, 0.602, 7.336], [10.173, 8.27, 9.506], [7.311, 7.999, 14.724], [8.331, 6.179, 11.693], [0.396, 9.545, 11.546], [8.33, 4.993, 8.039], [7.31, 4.896, 9.303], [0.053, 1.815, 9.47], [4.2, 8.642, 10.038], [8.204, 9.51, 10.841], [0.294, 2.98, 10.554], [10.016, 8.405, 7.927], [2.273, 7.023, 7.156], [2.165, 5.665, 6.258], [6.502, 6.766, 14.136], [5.89, 4.426, 8.622], [10.462, 2.546, 6.335], [2.137, 4.033, 8.328], [7.879, 7.685, 6.113], [4.499, 3.799, 11.43], [8.198, 4.75, 6.422], [9.816, 9.944, 7.426], [5.176, 10.099, 6.784], [4.969, 8.501, 7.006], [7.59, 0.715, 6.318], [7.362, 2.761, 11.291], [7.411, 6.146, 10.318], [8.616, 7.689, 7.55], [4.006, 2.25, 11.402], [0.344, 4.337, 11.435], [9.62, 8.732, 10.946], [2.608, 6.528, 8.681], [7.889, 3.539, 9.988], [9.007, 10.452, 6.101], [2.962, 4.372, 14.827], [3.808, 4.544, 10.174], [7.769, 0.344, 10.052], [2.633, 0.18, 11.958], [3.49, 7.952, 6.562], [3.978, 6.608, 12.523], [9.261, 7.487, 11.878], [9.154, 1.1, 9.792], [4.938, 0.652, 13.251], [8.546, 9.016, 5.349], [9.378, 4.986, 11.587], [6.987, 0.029, 8.701], [0.841, 7.789, 7.206], [8.214, 6.169, 5.579], [1.482, 3.083, 5.975], [4.224, 7.366, 11.094], [4.211, 0.659, 11.842], [6.249, 7.796, 6.268], [5.566, 3.624, 7.224], [2.47, 5.12, 9.473], [5.029, 7.211, 13.594], [1.245, 0.733, 9.688], [2.477, 4.132, 6.743], [10.492, 2.224, 7.918], [8.491, 2.471, 12.366], [4.798, 10.011, 10.764], [2.608, 9.039, 9.88], [6.09, 3.678, 11.71], [5.664, 2.043, 7.536], [4.088, 3.887, 6.595], [4.992, 8.235, 8.595], [1.718, 10.11, 10.741], [6.736, 4.058, 6.175], [1.298, 5.33, 10.551], [9.41, 3.754, 5.992], [2.663, 0.862, 21.243], [8.193, 0.87, 19.202], [1.25, 6.119, 21.728], [9.335, 2.678, 19.405], [1.51, 9.637, 19.566], [7.871, 2.62, 23.207], [7.873, 9.616, 23.209], [1.462, 6.1, 19.574], [0.135, 0.869, 21.442], [5.386, 4.37, 21.443], [-0.187, 9.62, 23.254], [4.706, 4.22, 15.462], [9.167, 0.868, 22.835], [8.805, 6.274, 16.139], [4.213, 4.969, 12.563], [1.251, 9.618, 21.728], [4.263, 4.172, 17.368], [7.872, 6.12, 23.21], [7.102, 0.814, 17.435], [8.12, 4.359, 19.125], [6.762, 2.553, 19.573], [7.107, 8.169, 17.503], [6.905, 6.11, 19.612], [4.488, 0.88, 17.827], [2.701, 7.784, 19.119], [5.491, 2.6, 17.928], [7.914, 7.863, 21.25], [2.621, 9.616, 23.201], [7.915, 0.864, 21.252], [-0.188, 2.62, 23.256], [0.208, 9.611, 17.879], [4.019, 9.249, 18.84], [0.128, 6.02, 17.205], [5.387, 0.871, 21.442], [2.661, 4.366, 21.245], [0.133, 4.369, 21.44], [3.914, 7.869, 22.83], [9.33, 5.966, 19.196], [6.503, 9.62, 21.735], [1.249, 2.62, 21.727], [6.76, 9.73, 19.598], [5.06, 2.619, 23.256], [3.893, 6.198, 19.061], [5.288, 2.343, 15.655], [9.574, 0.987, 17.582], [3.914, 0.868, 22.828], [9.167, 4.368, 22.834], [0.295, 2.65, 17.968], [1.521, 2.57, 19.576], [0.136, 7.868, 21.442], [5.388, 7.87, 21.444], [2.916, 4.442, 19.044], [3.914, 4.368, 22.829], [5.061, 6.118, 23.257], [9.46, 4.169, 17.253], [5.669, 9.678, 17.726], [9.84, 1.633, 15.07], [6.501, 2.62, 21.734], [2.619, 2.617, 23.198], [2.621, 6.12, 23.199], [-0.186, 6.118, 23.254], [9.166, 7.868, 22.834], [1.561, 0.903, 17.589], [8.192, 7.752, 19.178], [2.663, 7.864, 21.243], [4.01, 2.699, 19.371], [9.313, 9.641, 19.342], [7.912, 4.367, 21.252], [6.502, 6.12, 21.736], [5.061, 9.621, 23.256], [2.914, 0.846, 19.087], [9.688, 7.835, 17.72], [5.33, 9.871, 15.806], [7.317, 6.077, 12.916], [0.922, 6.164, 15.344], [0.948, 4.21, 12.909], [1.726, 5.274, 14.031], [1.449, 4.362, 17.628], [5.675, 0.766, 14.807], [0.852, 10.731, 14.537], [9.225, 9.508, 16.042], [8.3, 7.986, 16.161], [1.596, 7.978, 17.434], [7.447, 0.962, 14.706], [7.982, 4.723, 16.128], [1.616, 8.268, 14.706], [6.249, 5.58, 15.273], [6.948, 4.099, 17.458], [8.513, 2.264, 14.046], [8.051, 3.703, 14.789], [8.548, 0.63, 16.086]]}, "run_times": ["melt and quench of 2 cells with the learned potential PET-MAD, 64 runs (163 atoms): 2,232 to 5,127 s each on 4 vCPUs (AMD EPYC, Intel Xeon).", "r²SCAN relaxation, 123 runs (163 atoms): 96 to 1,731 s each on 16 vCPUs (AMD EPYC, Intel Xeon).", "HSE06 single point, 3 runs (163 atoms): 412 to 767 s each on 16 vCPUs (AMD EPYC, Intel Xeon)."]}